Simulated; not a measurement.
{"formula": "AuTi4S8", "space_group": "F-43m", "property": "optical response and colour of a metal", "method": {"name": "r²SCAN", "program": "dft", "known_error": "In our tests on 21 metals, its reflectance near 633 nm missed the measured one by 4 percentage points in the median, but by 19 to 28 in copper, TiN and AuAl₂, and in an earlier test by 38 in VN."}, "notes": ["The spectrum is that of independent particles, without local fields or spin–orbit coupling. The free electrons' damping isn't calculated, but taken as 0.1 eV. The transitions between bands are smeared by 0.1 eV, and their lifetimes, which would smooth peaks and dips, are left out.", "A reflectance is a flat surface's at normal incidence, and the colour is that of its mirror reflection in daylight. They and ε are means over polarisations. The film is free-standing and has that mean ε, and the sunlight is AM1.5G. The sphere is far smaller than the wavelength, and a value for a range is a mean over photon energy. The dip is the lowest clear local minimum from 390 to 750 nm, and its place is only rough.", "The lowest plasmon is taken as the first energy at which ε₁ rises through zero with an ε₂ under 2, or under 5 if that zero is sharp. The strongest peak of energy loss can lie far higher. Over 8 eV ε₁ often grazes zero, so the plasmon can be many eV wide, and another zero could have counted. Its energy hasn't been tested against measurement."], "structure": {"cell": {"a": 10.104}, "sites": [["Au", "4a", 0, 0, 0], ["Ti", "16e", 0.3795, 0.3795, 0.3795], ["S", "16e", 0.1363, 0.1363, 0.1363], ["S", "16e", 0.6193, 0.6193, 0.6193]], "relaxed_in": "r²SCAN", "starting_structure": "a calculated one from the Alexandria database"}, "values": {"unscreened_plasma_energy_of_free_electrons_eV": 1.82, "lowest_plasmon_eV": 19.82, "interband_onset_eV": null, "reflectance_percent": {"450 nm": 30, "550 nm": 35, "633 nm": 37, "650 nm": 38}, "permittivity_at_633_nm": {"ε1": 5.2, "ε2": 10}, "dip_in_reflectance": {"wavelength_nm": 400, "reflectance_percent": 26}, "interband_ε2": {"0.5 eV": 4.9, "0.75 eV": 9.1, "1 eV": 10, "1.25 eV": 12, "1.5 eV": 12, "2 eV": 9.6, "3 eV": 5.8, "5 eV": 10}, "colour_CIELAB": {"L*": 66, "a*": -3, "b*": 6, "C*": 7}, "sunlight_absorbed_by_an_opaque_piece_percent": 63, "daylight_through_a_10_nm_film_percent": 42, "absorption_of_a_small_sphere_in_water_um2_per_um3": {"400 to 700 nm": 16, "700 to 1350 nm": 5.7}, "mean_interband_ε2_from_800_to_2500_nm": 10}, "ground_state": {"method": "r²SCAN", "program": "dft", "energy_above_hull_meV_per_atom": 54, "magnetic_order": "none"}, "notes_on_the_results": {"notes": ["The mean ε₁ first rises through zero at 0.44 eV, but with an ε₂ of 8.7 that is too damped to count as a plasmon. The lowest zero that is sharp, or has little loss, is the plasmon at 19.82 eV.", "Up to 8 eV, the mean ε₂ of the transitions between bands has local peaks of 12 at 1.4 eV, 9.8 at 4.1 eV and 10 at 5.0 eV. It is already over 1 at 0.3 eV, the lowest energy that is looked at, so no onset is given. A clear window, in which it stays under 1 just above the plasmon, is looked for only where the plasmon lies under 5 eV.", "Between 0.5 and 5 eV, a small sphere of it in water absorbs with its most prominent peak at 2.68 eV, where its cross-section for each volume is 22 μm² per μm³ and ε is 3.1 + 7.5i. By 5 eV that cross-section has risen further, to 40. The sphere's plasmon needs ε₁ near −3.5 and a small ε₂."]}, "run_times": {"this_property": ["r²SCAN single point with independent-particle optics (13 atoms, 6×6×6 k-mesh, 155 bands, k·p interpolation between the k-points): 47 s on 4 vCPUs (AMD EPYC)."]}}